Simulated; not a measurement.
{"formula": "La2Si3O9", "space_group": "P6_3/m", "property": "orbital make-up of the electronic states", "method": {"name": "r²SCAN, with Löwdin's projections of the states", "program": "our DFT code", "known_error": "In our tests on 61 crystals, our DFT code and VASP agreed within 0.05 eV on a centre and 1 point on a share nine times in ten, but another choice of orbitals often changes a share by 10 to 60% of itself, and typically moves a centre by 0.1 eV, or by 0.3 for an early metal's d and 0.7 for a metal's p."}, "notes": ["Our DFT code projects the states on free atoms' orbitals, made orthogonal by Löwdin's method, and our own script averages over energy, so counts and shares are approximate.", "A shell's centre is the mean energy of the middle 80% of its filled states, over all its element's atoms, and its marks are the means around their 10% and 90% points. Its count includes its share of the bonds, so a formally empty shell has one too.", "What a shell has below the lowest energy that is counted, as in the 2s bands of N, O and F, is left out, so its count can be short.", "Energies are from the valence-band top, and states are counted down to −12 eV. A shell may have gaps between its marks, so its centre is a mean and needn't be a level. Weight in a distant band can pull a mark far out, and the centre too.", "The shares of the highest filled and the lowest empty state are means over any states that are degenerate with them. Those within 0.3 eV can differ, since a flatter band nearby can outweigh that state.", "The rest of the states lies in shells that aren't named, such as most elements' outer s, or in no orbital, as between the atoms. Most metals' empty p shells aren't projected on, so their neighbours' counts and shares take in part of that weight.", "The d shell of La is wide enough to take in part of the neighbours' states, so its weight in the filled states can be too high.", "The f shell of La is empty in the free atom, so its count is mixed in from other states, and its weight in the filled states depends much on the projection.", "r²SCAN puts the empty f levels of La too low, so their share of the lowest empty states can be too high.", "The remaining notes are on the crystal's structure and ground state.", "The gap in r²SCAN is typically 20 to 30% too narrow, by our tests."], "caution": "The crystal's structure or ground state is in some doubt; see the notes after the results.", "values": {"filled_shells": {"La 5d": {"electrons_per_atom": 1.0, "centre_eV": -2.56, "lower_mark_eV": -4.3, "upper_mark_eV": -0.9}, "La 4f": {"electrons_per_atom": 0.2, "centre_eV": -1.55, "lower_mark_eV": -3.7, "upper_mark_eV": -0.4}, "Si 3p": {"electrons_per_atom": 0.9, "centre_eV": -4.07, "lower_mark_eV": -6.5, "upper_mark_eV": -1.8}, "O 2p": {"electrons_per_atom": 5.0, "centre_eV": -2.27, "lower_mark_eV": -5.4, "upper_mark_eV": -0.5}}, "shares_within_0.3_eV_of_the_valence_band_top_percent": {"O 2p": 96, "La 5d": 2, "La 4f": 1, "the rest": 1}, "shares_within_0.3_eV_of_the_conduction_band_bottom_percent": {"La 5d": 42, "La 4f": 37, "O 2p": 5, "Si 3p": 4, "the rest": 12}, "shares_of_the_highest_filled_state_percent": {"O 2p": 98, "La 4f": 1, "the rest": 1}, "shares_of_the_lowest_empty_state_percent": {"La 5d": 30, "La 4f": 24, "Si 3p": 5, "O 2p": 3, "the rest": 38}}, "structure": {"cell": {"a": 6.786, "c": 10.161}, "sites": [["La", "4f", "1/3", "2/3", 0.0272], ["Si", "6h", 0.2738, 0.0398, 0.25], ["O", "6h", 0.0338, 0.7938, 0.25], ["O", "12i", 0.0419, 0.6362, 0.6175]], "relaxed_in": "r²SCAN", "starting_structure": "a calculated one from the Materials Project"}, "ground_state": {"method": "r²SCAN", "program": "our DFT code", "energy_above_hull_meV_per_atom": 43, "magnetic_order": "none"}, "notes_on_the_results": {"notes": ["The remaining notes are on the crystal's structure and ground state.", "Learned potentials relaxed some other structures of this formula and put them higher, and DFT didn't calculate them, so one may still be lower."]}, "run_times": {"this_property": ["Our DFT code, r²SCAN single point with density of states (28 atoms, 75 k-points, 600-point k-mesh for the density of states): 31 s on 16 vCPUs (AMD EPYC)."]}}